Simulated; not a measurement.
{"formula": "Bi2TeSeCl2", "space_group": "P3m1", "property": "spin–orbit splittings at the band edges", "method": {"name": "r²SCAN with spin–orbit coupling", "program": "dft", "known_error": "In our tests on 11 semiconductors with no atom heavier than tellurium, r²SCAN's split-off energies were typically 5% under the measured ones (in Carrier and Wei, arXiv:cond-mat/0403409), while its gaps are usually too narrow, and its spin splittings have had only one test against measurement (Sakano et al., arXiv:1205.3005)."}, "notes": ["The bands, and so the gap, were made self-consistent with spin–orbit coupling, with no atom moved.", "Coordinates of k are in the reciprocal axes of the conventional cell.", "The remaining notes are on the crystal's structure and ground state.", "The ground state's two gaps alone don't show whether spin–orbit coupling has inverted the bands.", "Without spin–orbit coupling, the gap in r²SCAN+rVV10 of a compound of Pb, Bi or Po can be far wider than the real one, as it is in PbTe and Bi₂Te₃.", "With spin–orbit coupling a gap in r²SCAN+rVV10 is usually too narrow, unless the bands are inverted, so it needn't be nearer the real one than the gap without."], "caution": "Some of these results are doubtful; see the notes after them.", "values": {"r²SCAN_gap_without_the_coupling_eV": 1.3, "r²SCAN_gap_with_the_coupling_eV": 0.5, "valence_top_at": "near k = (0.03, 0.03, 0)", "conduction_bottom_at": "near k = (0.03, 0.01, 0)", "valence_spin_splitting_meV": 100, "conduction_spin_splitting_meV": 180, "conduction_spin_splitting_coefficient_α_eV_Å": 1.8}, "structure": {"cell": {"a": 4.177, "c": 12.446}, "sites": [["Bi", "1a", 0, 0, 0], ["Bi", "1b", "1/3", "2/3", 0.4798], ["Te", "1a", 0, 0, 0.6232], ["Se", "1b", "1/3", "2/3", 0.1214], ["Cl", "1c", "2/3", "1/3", 0.3433], ["Cl", "1c", "2/3", "1/3", 0.8625]], "relaxed_in": "r²SCAN+rVV10", "starting_structure": "a calculated one from the Open Quantum Materials Database"}, "ground_state": {"method": "r²SCAN+rVV10", "program": "dft", "energy_above_hull_meV_per_atom": 17, "magnetic_order": "none"}, "notes_on_the_results": {"notes": ["In so narrow a gap the coupling may have inverted the bands, which this calculation doesn't check.", "Without the coupling, neither edge is a threefold level that lies clear of the other bands, so no split-off energy is given.", "Spins at the valence edge: the band's two branches lie 104 meV apart. The edge lies 0.084 Å⁻¹ from Γ, where time reversal makes them meet, and 133 meV higher than the band there. That is more than the splitting, so the edge has been moved by something else, and no linear coefficient describes it.", "Spins at the conduction edge: the band's two branches lie 181 meV apart. The edge lies 0.055 Å⁻¹ from Γ, where time reversal makes them meet, and 55 meV lower than the band there. Near Γ they part by 2αk, with a linear coefficient α of 1.80 eV Å across [0 0 1] and next to nothing along it. The spins circle round the point at right angles to k, in Rashba's pattern. Their component along any one axis makes up at most 50% of their squared length, with each direction of k weighted by its splitting squared. Rashba's pattern makes up 100% of the spins' squared length, with the same weights."]}, "run_times": {"this_property": ["r²SCAN single point, 2 runs (6 atoms): 6 s (72 k-points) and 11 s (225 k-points) on 4 vCPUs (AMD EPYC).", "r²SCAN single point with band energies, 3 runs (6 atoms, 72 k-points): from 8 s (bands at 19 k-points) to 14 s (bands at 58 k-points) on 4 vCPUs (AMD EPYC), summing to 32 s.", "r²SCAN+SOC single point with band energies (6 atoms, 72 k-points, with a search for the band edges over many further k-points): 11 s on 16 vCPUs (AMD EPYC).", "Together these used 6.2 vCPU-minutes."]}}